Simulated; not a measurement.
{"material": "amorphous Ge₄₁S₅₉", "family": "infrared chalcogenide glasses", "design": {"base": "S", "second": "Ge", "second_percent": 41, "third": null, "third_percent": 0, "fourth": null, "fourth_percent": 0}, "nominal_atomic_percent": {"Ge": 41.0, "S": 59.0}, "method": "One cell of this glass, which learned potentials quenched from the melt and DFT then relaxed. One cell's values scatter about the glass's. The melts were cooled under a load, which was chosen to bring six trial glasses near their measured densities. So fast a quench leaves more disorder than a real glass has, and the composition may really crystallise or unmix. VASP then calculated the cells in r²SCAN+rVV10 at one k-point, without spin. A learned potential proposes how the ions follow a strain or a field, and directions in which it slides are pinned. That can leave one cell's modulus a fifth too high. The moduli are Voigt's averages, an upper bound. Neighbours are counted within 0.4 Å of the sum of their covalent radii but not across four-membered rings, and their means are over the atoms. The mean bond length averages each kind of bond's median. The formation energy is from the elements' crystals and molecules, with no correction. The electrons' responses are plain r²SCAN's. The spectrum is of independent electrons on a finer mesh, with the empty bands raised by HSE06's shift. Tauc's line is fitted where α is 100,000 to 400,000 per cm. The index is at 1550 nm, from that spectrum alone. The index leaves out the defects' absorption, below the Tauc gap or under 0.25 eV in r²SCAN. A nearly gapless cell's index can be a fifth from the others'.", "check_against_measurements": {"summary": "Against measurements on chalcogenide films and glasses, this method's mean error, and its root-mean-square error in a change, were: density 3% low and 4% (32 cases, and 1 with no value); Young's modulus 14% low and 20% (32 cases); index 7% high and 11% (18 cases); dielectric constant κ 4% high and 24% (8 cases, and 2 with no value); Tauc gap 22% low and 29% (27 cases). Over amorphous materials of all sorts, they were 1% high and 2% for 50 bond lengths, and 1% high and 13% for 53 coordination numbers. Between like materials the Tauc gap did no better than predicting no change. There were too few cases to judge dielectric constant κ. No formation energy or thermal conductivity was compared.", "properties": {"density": {"bar": "met", "least_change_taken_as_resolved": "10%"}, "Young's modulus": {"bar": "missed, with an error in a change of 20%, against a bar of 13% and 44% for predicting no change", "least_change_taken_as_resolved": "22%"}, "refractive index": {"bar": "missed, with an error in a change of 11%, against a bar of 3.5% and 22% for predicting no change", "least_change_taken_as_resolved": "13%"}, "mean bond length": {"bar": "missed, with an error in a change of 2.7% among films, against a bar of 2% and 22% for predicting no change", "least_change_taken_as_resolved": "4%"}, "mean coordination number": {"bar": "missed, with an error in a change of 13% (15% among films), against a bar of 10% and 69% for predicting no change", "least_change_taken_as_resolved": "17%"}}, "failed": {"Tauc gap, between like materials": "an error in a change of 29%, against a bar of 9% and 24% for predicting no change"}}, "atoms_in_the_cell": {"Ge": 41, "S": 59}, "density_g_per_cm3": 3.045, "youngs_modulus_gpa": 23.518, "mean_coordination": 2.82, "mean_bond_length_angstrom": 2.277, "formation_energy_ev_per_atom": -0.242, "static_dielectric_constant": 9.658, "refractive_index": 2.405, "tauc_gap_ev": 1.989, "bulk_modulus_gpa": 14.499, "shear_modulus_gpa": 9.563, "electronic_dielectric_constant": 5.659, "hse06_gap_between_levels_at_gamma_ev": 1.784, "failures": [], "structure_from_the_learned_potential": {"cubic_cell_side_angstrom": 13.813, "positions_angstrom": {"Ge": [[12.895, 7.364, 8.728], [0.108, 3.668, 7.902], [8.825, 10.606, 1.587], [3.562, 11.187, 8.558], [8.542, 11.536, 12.107], [8.113, 3.957, 11.407], [0.363, 6.451, 1.609], [3.83, 6.74, 0.998], [8.672, 4.063, 3.564], [6.643, 8.282, 8.583], [3.493, 3.711, 7.809], [13.808, 13.611, 7.303], [3.45, 7.267, 9.779], [13.32, 0.862, 10.303], [10.473, 13.166, 9.765], [11.502, 3.422, 2.071], [12.311, 10.554, 7.524], [2.175, 3.609, 2.219], [13.047, 1.574, 1.473], [12.758, 6.302, 5.153], [5.149, 9.875, 1.372], [10.825, 5.697, 1.445], [4.19, 0.468, 1.115], [5.828, 2.071, 3.707], [8.562, 13.353, 3.941], [3.91, 6.973, 7.234], [11.528, 2.789, 4.489], [10.975, 0.331, 3.784], [0.868, 1.086, 13.494], [4.705, 0.661, 8.939], [9.796, 5.534, 13.031], [7.682, 0.705, 10.723], [9.572, 6.543, 9.65], [2.068, 8.701, 3.216], [3.303, 13.081, 11.801], [1.791, 9.508, 7.964], [0.761, 4.729, 10.22], [2.364, 0.32, 4.349], [5.443, 9.515, 5.726], [10.539, 10.902, 4.719], [7.041, 8.408, 12.833]], "S": [[11.139, 9.309, 6.12], [1.094, 6.431, 3.753], [9.292, 6.151, 3.001], [9.632, 3.453, 5.482], [4.663, 8.414, 13.334], [9.308, 1.201, 9.272], [9.349, 2.623, 1.969], [9.995, 10.608, 13.497], [6.516, 2.459, 11.397], [4.962, 13.052, 13.269], [0.707, 1.91, 3.181], [7.336, 8.929, 1.585], [7.564, 5.273, 13.11], [0.503, 11.048, 6.671], [6.139, 7.284, 6.579], [5.778, 7.258, 10.282], [6.011, 1.663, 1.536], [7.818, 12.561, 1.959], [5.836, 10.347, 7.989], [1.342, 12.823, 12.909], [10.27, 7.247, 11.646], [4.346, 8.069, 2.958], [6.365, 13.168, 9.58], [0.528, 4.494, 0.665], [12.147, 12.438, 4.693], [2.82, 2.139, 0.287], [8.834, 8.408, 8.626], [0.318, 6.95, 10.491], [3.489, 11.121, 10.797], [13.228, 3.906, 5.626], [10.24, 3.589, 11.98], [10.487, 9.805, 2.816], [12.429, 2.017, 8.571], [1.867, 2.251, 7.541], [6.494, 4.208, 3.912], [6.953, 0.66, 5.014], [11.765, 13.611, 11.486], [8.458, 13.699, 12.625], [0.301, 7.131, 6.886], [6.585, 10.587, 12.064], [9.302, 11.335, 10.014], [8.133, 4.88, 9.37], [0.744, 13.104, 9.409], [11.446, 12.676, 7.746], [0.273, 2.344, 11.771], [5.387, 2.539, 7.919], [8.593, 11.664, 5.424], [12.213, 7.421, 1.337], [3.77, 2.2, 4.483], [3.395, 1.189, 10.659], [3.451, 5.12, 6.089], [3.79, 13.118, 7.426], [3.113, 8.779, 6.038], [3.157, 4.849, 9.793], [12.317, 9.442, 9.414], [3.278, 12.951, 2.579], [1.74, 7.983, 0.767], [11.263, 5.898, 8.339], [11.648, 13.692, 1.656]]}}, "structure_relaxed_by_dft": {"cubic_cell_side_angstrom": 13.847, "positions_angstrom": {"Ge": [[12.995, 7.59, 8.851], [0.17, 3.971, 7.733], [8.721, 10.341, 1.563], [3.585, 11.353, 8.437], [8.559, 11.576, 12.201], [8.189, 3.996, 11.592], [0.426, 6.437, 1.698], [3.874, 6.696, 0.98], [8.71, 3.85, 3.743], [6.721, 8.35, 8.574], [3.55, 3.837, 7.758], [13.523, 0.263, 7.204], [3.431, 7.412, 9.609], [13.402, 1.117, 10.256], [10.513, 13.321, 9.785], [11.517, 3.138, 2.504], [12.378, 10.747, 7.522], [2.07, 3.442, 2.432], [12.959, 1.395, 1.473], [12.949, 6.63, 5.174], [5.24, 9.8, 1.007], [10.972, 5.44, 1.755], [4.157, 0.425, 1.073], [5.805, 1.919, 3.727], [8.409, 13.075, 3.802], [4.015, 7.134, 7.095], [11.674, 2.308, 4.961], [10.781, 0.158, 3.547], [0.804, 1.125, 13.502], [4.775, 0.791, 8.956], [9.937, 5.413, 13.326], [7.701, 0.76, 10.847], [9.691, 6.612, 9.902], [2.129, 8.857, 3.037], [3.26, 13.214, 11.72], [1.781, 9.626, 7.809], [0.71, 4.812, 10.105], [2.358, 0.136, 4.307], [5.591, 9.761, 5.713], [10.429, 10.749, 4.774], [7.078, 8.269, 12.552]], "S": [[11.14, 9.329, 6.333], [1.28, 6.629, 3.783], [9.376, 5.963, 3.258], [9.599, 3.119, 5.624], [4.695, 8.182, 13.128], [9.289, 1.305, 9.364], [9.321, 2.604, 1.986], [10.011, 10.633, 13.604], [6.544, 2.536, 11.496], [4.94, 13.165, 13.171], [0.641, 1.657, 3.227], [7.337, 8.606, 1.241], [7.665, 5.291, 13.33], [0.511, 11.201, 6.591], [6.291, 7.5, 6.48], [5.732, 7.184, 10.11], [5.993, 1.576, 1.535], [7.38, 12.046, 2.03], [5.952, 10.426, 8.031], [1.303, 12.919, 12.798], [10.482, 7.147, 11.922], [4.391, 8.189, 2.81], [6.367, 13.276, 9.687], [0.46, 4.415, 0.877], [11.984, 12.272, 4.554], [2.761, 2.122, 0.38], [8.878, 8.526, 8.978], [0.354, 7.034, 10.61], [3.386, 11.263, 10.674], [13.336, 4.341, 5.603], [10.277, 3.483, 12.179], [10.194, 9.458, 2.98], [12.476, 2.25, 8.492], [1.877, 2.444, 7.465], [6.502, 4.031, 4.011], [6.819, 0.354, 4.937], [11.853, 0.037, 11.449], [8.482, 13.742, 12.741], [0.427, 7.383, 7.041], [6.601, 10.598, 12.08], [9.406, 11.451, 10.122], [8.274, 4.944, 9.562], [0.677, 13.409, 9.202], [11.332, 12.831, 7.689], [0.412, 2.529, 11.774], [5.458, 2.679, 7.947], [8.493, 11.535, 5.485], [12.241, 7.298, 1.61], [3.75, 2.045, 4.537], [3.361, 1.307, 10.597], [3.603, 5.227, 6.011], [3.912, 13.313, 7.385], [3.188, 8.937, 5.918], [3.14, 5.001, 9.704], [12.543, 9.714, 9.487], [3.292, 12.851, 2.486], [1.744, 7.92, 0.659], [11.35, 6.128, 8.453], [11.664, 13.458, 1.45]]}}, "run_times": ["melt and quench on a learned NEP in LAMMPS, and an anneal on PET-MAD-S 1.6, 6 runs (100 atoms): 898 to 923 s each on 4 vCPUs (AMD EPYC).", "r²SCAN+rVV10 relaxation in VASP, 6 runs (100 atoms): 330 to 1,461 s each on 16 vCPUs (AMD EPYC, Intel Xeon).", "r²SCAN response to a field in VASP, 4 runs (100 atoms): 911 to 4,341 s each on 16 vCPUs (AMD EPYC, Intel Xeon).", "r²SCAN+rVV10 force constants in VASP, 4 runs (100 atoms): 446 to 691 s each on 16 vCPUs (AMD EPYC, Intel Xeon).", "r²SCAN+rVV10 elastic constants in VASP, 6 runs (100 atoms): 652 to 1,124 s each on 16 vCPUs (AMD EPYC, Intel Xeon).", "HSE06 levels in VASP, 4 runs (100 atoms): 106 to 166 s each on 16 vCPUs (AMD EPYC, Intel Xeon).", "r²SCAN optical spectrum in VASP, 4 runs (100 atoms): 377 to 471 s each on 16 vCPUs (Intel Xeon)."]}